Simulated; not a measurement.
{"film": "amorphous InGaZnO₄", "defect": "an oxygen vacancy", "method": "Plane-wave PAW DFT in VASP 6.6.1, with the potentials In_d, Ga_d_GW, Zn, O and H, at 450 eV, in a periodic amorphous cell of about 72 metal atoms, made self-consistent at the one k-point (¼, ¼, ¼). Each run begins with a rough one in PBEsol, which in a charged cell gives a BRMIX warning, as it starts from neutral atoms. Every run is a single point at a structure that r²SCAN relaxed in our DFT code, in a cell that a learned potential had quenched. A defect's structure is a minimum from a search about one site. It needn't be the lowest there, nor its charge the stable one. The cell has one defect for about 100 O, and a uniform background cancels any charge. Its O are matched to the perfect film's by the least movement, which also names any vacant site, and a distance from the defect is from the nearest of that site and its H. r²SCAN and LAK are meta-GGAs, and HSE06 is a screened hybrid. A quadrupole coupling, as NMR sees it, is C_Q = eQV_zz/h, where V_zz is the largest principal value in size of the electric field gradient at the nucleus, with the atoms at rest and no spin. η is that tensor's asymmetry, from 0 to 1, and near 1 the sign of C_Q means little. Q is 2.85783 for ²H, −25.58 for ¹⁷O, 772 for ¹¹⁵In, 107 for ⁷¹Ga and 122 for ⁶⁷Zn, in mb (Pyykkö, Mol. Phys. 116, 1328, 2018), the last good to 8%. The cores are frozen, so their polarisation is left out. The atoms described are any H, any hydroxyl's O, the nearest metal to any H on metal and, where electrons are trapped, the nearby metal or pair of metals whose spheres gain most s electrons in r²SCAN. Beside an H, those must also match the metals that hold the electrons in our DFT code. If that leaves no O or no metal, the most changed one is added, which is that within 4 Å whose 1s level the defect moves most, up or down. In, Ga and Zn count as bonded to O within 2.65, 2.35 and 2.5 Å, and to H within 2.45, 2.2 and 2.25, and H to O within 1.3.", "film's_making": "The film is modelled by 8 cubic, periodic and stoichiometric cells of 168 atoms, with no surface and no hydrogen of their own. A learned potential cooled each from a melt, at 10 K/ps from 1,900 to 700 K, at no pressure. r²SCAN relaxed the cells to zero pressure, though a cube keeps a shear stress of about 1 GPa, and aged them: it put a vacancy (neutral, and +2) or a proton at each O, or a hydride beside each metal atom, relaxed, undid that and relaxed again, and kept any form that was over 0.04 eV lower with no O–O or metal–metal bond. A wider search can still find lower ones. A sputtered or ALD film isn't made so, and its structure may differ.", "known_errors": "Against PySCF's r²SCAN with all electrons in 11 small molecules, the gradients at In, Ga and Zn were on average 10 to 12% too small with the usual potentials, and 2 to 4% with semicore ones, which free the next s and p shells. With either they were about 4% too small at O, and 3% too large at H. In four cells of amorphous InGaZnO₄, semicore potentials raised In's by 10%, Ga's by 9% and Zn's by 4%. No value here is corrected for that. In five defects' cells with the usual potentials, a cutoff of 600 eV or four k-points moved an element's in r²SCAN by under 1% on average. No larger cell was tried, and no second code has repeated a film.", "lab_check": "Against seven measured couplings of Zn, Ga and O in crystalline oxides and hydroxides, r²SCAN's median miss was 20%, which misses our bar of 15%, LAK's 20% and HSE06's 18%. r²SCAN's were 20 to 26% too small at three Ga, 43% at the one Zn, and up to 17% too large at three O. With semicore potentials, which we tried afterwards, its median miss was 18%. We found none at In or H, or in a film.", "series": "Quadrupole couplings: oxygen vacancies in amorphous InGaZnO₄", "cell": {"name": "cell 8, site 155", "atoms_with_no_defect": "In24 Ga24 Zn24 O96", "side_Å": 12.92, "film's_density_g/cm³": 5.84}, "charge": "+2", "metals_about_the_vacant_site_in_the_perfect_film": "In3Zn", "atoms_within_4_Å_of_the_defect_or_described_below,_by_their_numbers_in_this_cell,_xyz_in_Å": "the vacant site: 0.00 0.00 0.00; In 23: 1.66 -1.44 0.02; O 160: -0.36 -2.32 -0.08; In 8: -2.09 -1.08 0.02; O 112: 1.09 -0.43 2.15; Zn 65: -0.70 0.52 2.29; In 21: -0.78 1.00 -2.17; O 115: -2.39 0.93 -0.83; O 118: -1.31 -1.10 -2.12; O 150: -0.01 2.63 -1.06; O 96: -1.22 2.23 1.62; Zn 67: 0.46 2.89 0.89; O 106: 2.91 -0.13 -0.97; O 108: -2.37 -0.54 2.01; O 89: 2.21 2.05 1.45; Ga 31: -0.17 -2.59 -2.23; O 155: 1.04 0.54 -3.24; O 102: 1.68 -2.60 -1.90; Zn 69: -2.44 2.76 0.06; Zn 68: 3.37 1.62 -0.07; Ga 41: 2.36 0.85 2.82; Ga 30: 2.83 0.66 -2.68; O 154: 2.89 -2.49 1.17", "nuclei": [{"nucleus": "¹⁷O of atom 160", "is": "the most changed O within 4 Å", "neighbours_(and_how_many_O_each_metal_has)": "In at 2.13 Å (5 O), Ga at 2.17 Å (5 O), In at 2.21 Å (5 O), In at 2.25 Å (6 O)", "from_the_defect_Å": 2.35, "in_the_perfect_film": "Ga at 1.95 Å (5 O), In at 2.04 Å (6 O), In at 2.13 Å (6 O)", "moved_from_there_Å": 0.58, "in_the_perfect_film_in_r²SCAN": {"C_Q_MHz": 2.89, "η": 0.5}, "C_Q_MHz": {"r²SCAN": 3.77, "LAK": 3.61, "HSE06": 3.94}, "η": {"r²SCAN": 0.53, "LAK": 0.54, "HSE06": 0.52}}, {"nucleus": "¹¹⁵In of atom 8", "is": "the most changed metal within 4 Å", "neighbours": "O at 2.08, 2.09, 2.13, 2.20 and 2.27 Å; nearest metal Zn at 3.11 Å", "from_the_defect_Å": 2.35, "in_the_perfect_film": "O at 2.12, 2.13, 2.13, 2.24, 2.26 and 2.34 Å; nearest metal Zn at 2.93 Å", "moved_from_there_Å": 0.13, "in_the_perfect_film_in_r²SCAN": {"C_Q_MHz": 140, "η": 0.26}, "C_Q_MHz": {"r²SCAN": 193, "LAK": 191, "HSE06": 205}, "η": {"r²SCAN": 0.13, "LAK": 0.13, "HSE06": 0.13}}], "other_atoms_within_4_Å": {"columns": "the atom (and its neighbours), its distance from the defect in Å, C_Q in MHz in the perfect film in r²SCAN, the same here in r²SCAN, LAK and HSE06, and η here in r²SCAN", "rows": ["In 23 (5 O, was 4 O) 2.20 -340 253 252 270 0.74", "O 112 (In2GaZn, was InGaZn) 2.45 3.48 -2.18 -2.16 -2.20 0.74", "Zn 65 (4 O, was 5 O) 2.45 -14.7 21.5 21.9 22.0 0.82", "In 21 (5 O, was 6 O) 2.51 126 261 257 277 0.60", "O 115 (In3Zn) 2.70 -1.91 -0.65 -0.66 0.71 0.89", "O 118 (In2Ga2) 2.72 2.43 2.14 2.07 2.22 0.65", "O 150 (InGaZn, was InGaZn2) 2.83 3.81 4.65 4.27 4.88 0.27", "O 96 (Zn4) 3.01 3.42 3.27 3.04 3.42 0.41", "Zn 67 (4 O) 3.05 -14.0 -15.8 -16.1 -16.5 0.83", "O 106 (InGaZn) 3.07 -4.22 -5.59 -5.34 -5.83 0.72", "O 108 (In2Zn2) 3.15 3.76 3.71 3.42 3.98 0.95", "O 89 (GaZn3) 3.35 -2.44 -2.47 -2.37 -2.56 0.35", "Ga 31 (5 O) 3.42 -21.9 -22.7 -22.8 -23.4 0.50", "O 155 (In2Ga2) 3.45 1.74 -1.97 -1.80 -2.10 0.73", "O 102 (In2GaZn) 3.63 -2.94 -2.91 -2.79 -3.06 0.84", "Zn 69 (4 O, was 5 O) 3.68 30.7 38.6 39.5 38.8 0.48", "Zn 68 (5 O, was 4 O) 3.74 18.7 14.8 15.1 15.2 0.89", "Ga 41 (4 O) 3.77 11.1 -17.5 -17.4 -18.1 0.55", "Ga 30 (5 O) 3.95 -19.4 -15.7 -15.8 -16.3 0.84", "O 154 (In2Zn) 3.99 5.11 4.27 3.92 4.50 0.37"]}, "run_times": ["r²SCAN ground state, with core levels and field gradients, in VASP, 2 runs (167 to 168 atoms): 492 to 815 s each on 16 vCPUs (AMD EPYC, Intel Xeon).", "LAK ground state, with core levels and field gradients, in VASP (167 atoms): 511 s on 16 vCPUs (Intel Xeon).", "HSE06 ground state, with core levels and field gradients, in VASP (167 atoms): 3,399 s on 16 vCPUs (AMD EPYC)."]}